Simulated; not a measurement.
{"formula": "CaYCuTeSe2", "space_group": "Cmcm", "property": "point defect", "of": {"defect": "Mg on Cu's site"}, "method": {"name": "HSE06 supercell at one k-point, with the atoms held where r²SCAN+rVV10 left them after a search in PBEsol, and corrected for its size", "program": "VASP 6.6.1, with our DFT code for the band gap and the permittivities, and pydefect 0.10.1 for the correction"}, "notes": ["Charges from +1 to −1 were calculated, in a supercell of 60 atoms whose images lie 11.1 Å apart. There, at one mean-value k-point, away from Γ, VASP relaxed ten defect structures with PBEsol, and then, with r²SCAN+rVV10, the best at each charge that the defect held. A relaxation stops, often at its first step in the second functional, once it is predicted to gain under 4 meV more in the first or 8 meV in the second, and that gain is counted. One that runs out of steps may have up to 50 meV left. The size correction (after Kumagai and Oba) uses a static permittivity of 13.1 to 17.3 by axis.", "Only the nearest neighbours are listed, so longer bonds may be left out.", "A shallow level's depth isn't the hybrid's own, since the model takes its mass and permittivity from the study in r²SCAN.", "The remaining notes are on the crystal's structure and ground state.", "r²SCAN+rVV10 puts Cu's and Ag's filled d levels too high, so such a compound's gap is typically 0.6 to 1.1 eV too narrow, and can close."], "caution": "Some of these results are doubtful; see the notes after them.", "structure": {"cell": {"a": 4.034, "b": 13.549, "c": 11.07}, "sites": [["Ca", "4c", 0, 0.2187, 0.25], ["Y", "4a", 0, 0, 0], ["Cu", "4c", 0, 0.5242, 0.25], ["Te", "4c", 0, 0.9013, 0.25], ["Se", "8f", 0, 0.3648, 0.5766]], "relaxed_in": "r²SCAN+rVV10", "starting_structure": "a calculated one from the Open Quantum Materials Database"}, "values": {"host_band_gap_eV": 1.47, "stable_charges": [1, 0], "transition_levels": [{"charges": "+1/0", "above_valence_band_eV": 1.42, "below_conduction_band_eV": 0.04, "kind": "shallow donor"}]}, "ground_state": {"method": "r²SCAN+rVV10", "program": "our DFT code", "energy_above_hull_meV_per_atom": 41, "magnetic_order": "none"}, "notes_on_the_results": {"notes": ["VASP then ran HSE06 on two of the defect's structures and on the perfect cell, with the atoms held. Those are the states that were stable in r²SCAN or might become so, and the hybrid hasn't tested any other charge. The valence-band top is the perfect cell's highest level, moved by r²SCAN's step from its k-point to the true top, and the gap of 1.5 eV is HSE06's by our DFT code. These values leave out spin–orbit coupling, which narrows the ground state's gap by 0.07 eV.", "As the Fermi level rises through the gap, the defect's charge goes from +1 to 0. (+1/0) is shallow: no deeper state of its electron was found, and a hydrogen-like model with a calculated band mass of 0.77 free-electron masses binds it by roughly 0.045 eV. No negative state was found to be stable in the gap.", "Counting from the valence-band top, the study from r²SCAN+rVV10's energies, in the same gap, has (+1/0) shallow, about 0.045 eV from the conduction-band bottom by a hydrogen-like model.", "At a charge of +1, it has 2 Se at 2.50 Å and 2 Te at 2.64 Å, where Cu had 2 Se at 2.44 Å and 2 Te at 2.62 Å.", "In HSE06 some of the charge is in a band at a charge of 0, so that state is left out.", "At a charge of −1 the extra electrons spread widely from each of the search's usual starting structures that settled in PBEsol, whose conduction band lies too low. So four distorted starting structures were relaxed again at a k-point where that band lies 0.32 eV higher. None gave a settled structure with those electrons localised in the gap. A DX centre isn't ruled out.", "These further numbers aren't settled. A state at a charge of 0 isn't counted, since some of the charge is in a band. If it is counted, then by HSE06's own states, at +1 and 0, (+1/0) lies 0.15 eV inside the conduction band. The energy of so spread an electron depends on the cell. At its one k-point, the perfect crystal's lowest empty level lies 0.37 eV above the conduction-band bottom, and the electron gains up to 0.09 eV by exchange with itself."], "on_the_method": {"known_error": "Twenty donors' levels were 0.13 eV from measured ones on average, but the eight deeper than 0.1 eV were 0.3 off and the worst 1.2."}}, "run_times": {"this_property": ["Our DFT code, r²SCAN single point, 2 runs (12 atoms): 12 s (40 k-points) and 36 s (144 k-points) on 4 vCPUs (AMD EPYC).", "Our DFT code, r²SCAN single point with band energies, 2 runs (12 atoms, 40 k-points): 16 s (bands at 4 k-points) and 27 s (bands at 52 k-points) on 4 vCPUs (AMD EPYC).", "Our DFT code, HSE06 single point with band energies (12 atoms, 81 k-points, bands at 1 k-point): 2.6 min on 16 vCPUs (AMD EPYC).", "Our DFT code, r²SCAN single point with band energies (12 atoms, 96 k-points, bands at 4 k-points): 21 s on 4 vCPUs (Intel Xeon).", "Our DFT code, r²SCAN DFPT Γ-point phonons, permittivity and Born charges with their ground state (12 atoms, 96 k-points, further k-points of its own for the field's response): 2.7 min on 16 vCPUs (Intel Xeon).", "pydefect, finite-size charge corrections, 10 runs: 2 to 3 s each on 4 vCPUs, summing to 21 s.", "Its runs, timed or not, include those on the perfect crystal, and the semilocal search for the defect's structures."]}}